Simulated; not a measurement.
{"formula": "NaTl2MoCl6", "space_group": "R-3m", "property": "altermagnetism and spin splitting", "method": {"name": "r²SCAN+U+rVV10 (U = 2.7 eV on Mo)", "program": "dft", "known_error": "Its classing of a given order agreed with a second analysis for all 137 antiferromagnets in our tests, so it is as sure as the calculated order and structure."}, "notes": ["These values belong to the calculated collinear order, which may well not be the real one, and another order would have others.", "The values leave out spin–orbit coupling.", "The remaining notes are on the crystal's structure and ground state.", "r²SCAN+U+rVV10 can choose the wrong magnetic order, or give one to a crystal that really has none."], "caution": "The crystal's structure or ground state is in some doubt; see the notes after the results.", "values": {"is_altermagnet": false, "largest_spin_moment_within_a_sphere_μB": 2.14}, "structure": {"cell": {"a": 7.044, "c": 37.884}, "sites": [["Na", "6c", 0, 0, 0.0856], ["Tl", "6c", 0, 0, 0.1967], ["Tl", "6c", 0, 0, 0.3633], ["Mo", "3a", 0, 0, 0], ["Mo", "3b", 0, 0, 0.5], ["Cl", "18h", 0.1657, 0.8343, 0.9625], ["Cl", "18h", 0.1641, 0.8359, 0.5372]], "relaxed_in": "r²SCAN+U+rVV10 (U = 2.7 eV on Mo)", "starting_structure": "a calculated one from the Alexandria database"}, "ground_state": {"method": "r²SCAN+U+rVV10", "program": "dft", "energy_above_hull_meV_per_atom": 5, "magnetic_order": "antiferromagnetic"}, "notes_on_the_results": {"notes": ["In the calculated order, spins are opposed in 2/3 of the Mo1–Mo1 pairs at 7.04 Å and in 2/3 of the Mo2–Mo2 pairs at 7.04 Å. An element's sites are numbered as they come in the structure. The real crystal's pattern can be another.", "It isn't an altermagnet, since a translation takes one spin's atoms to the other's, which makes the two spins' bands the same at every k-point. None of the orders that were searched is one.", "The remaining notes are on the crystal's structure and ground state.", "The ground state's band edges weren't searched for again with spin–orbit coupling, so its gap with that may be too wide.", "The gap in r²SCAN+U+rVV10 may be too narrow, but a U on Mo or W can also open a gap in a crystal that is really a metal."]}}